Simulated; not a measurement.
{"formula": "PrY3S6", "space_group": "P2_1/m", "property": "elastic stiffness", "method": {"name": "r²SCAN, from the stresses under strains of about 1% with the atoms relaxed, at 0 K", "program": "our DFT code", "known_error": "In our tests of r²SCAN on semiconductors and insulators without moments, the bulk modulus was typically 6% from the measured one (167 crystals), and the shear modulus 4%, mostly too high (57)."}, "notes": ["The constants are the independent ones, in Voigt's notation, with x along a and y in the plane of a and b.", "The first three moduli are a polycrystal's, as Hill's means of Reuss's and Voigt's bounds, and they give the sound speeds and the Debye temperature. The hydrostatic bulk modulus is a single crystal's, in the limit of zero pressure. The minimum conductivity is Cahill's estimate of what vibrations alone would carry in the same solid fully disordered, at high temperature, and isn't the crystal's.", "An elastically stable crystal can still have unstable vibrations.", "With 4f held in the core, any softening from those electrons' order or their response to a strain is left out. In our tests on 19 such crystals of trivalent lanthanides, eight of them elements, the bulk modulus was typically 4% from the measured one.", "The remaining notes are on the crystal's structure and ground state.", "Pr is calculated as trivalent, with its 4f electrons held in the core, so their moment and levels are left out. Its PAW file is pslibrary's, regenerated with an added f projector that was set by agreement with VASP.", "The gap in r²SCAN is typically 20 to 30% too narrow, by our tests."], "values": {"bulk_modulus_GPa": 75.7, "shear_modulus_GPa": 35.8, "young_modulus_GPa": 92.8, "poisson_ratio": 0.3, "elastically_stable": true, "elastic_constants_GPa": {"C11": 126, "C12": 38.0, "C13": 55.3, "C22": 133, "C23": 51.2, "C33": 137, "C44": 37.9, "C55": 35.8, "C66": 25.5, "C15": 0.1, "C25": -1.2, "C35": -9.3, "C46": -0.1}, "density_g_per_cm3": 4.16, "hydrostatic_bulk_modulus_GPa": 75.3, "bulk_modulus_bounds_GPa": [75.3, 76.1], "shear_modulus_bounds_GPa": [35.0, 36.6], "universal_anisotropy_index": 0.25, "bulk_over_shear_modulus": 2.12, "young_moduli_along_x_y_z_GPa": [101, 111, 101], "linear_compressibilities_along_x_y_z_per_TPa": [4.92, 4.72, 3.63], "longitudinal_sound_speed_km_per_s": 5.45, "transverse_sound_speed_km_per_s": 2.93, "mean_sound_speed_km_per_s": 3.27, "debye_temperature_K": 338, "minimum_lattice_thermal_conductivity_W_per_m_K": 0.76}, "structure": {"cell": {"a": 11.099, "b": 4.003, "c": 11.377, "beta": 108.72}, "sites": [["Pr", "2e", 0.0493, 0.25, 0.1947], ["Y", "2e", 0.1616, 0.25, 0.5867], ["Y", "2e", 0.441, 0.25, 0.3325], ["Y", "2e", 0.6803, 0.25, 0.0023], ["S", "2e", 0.118, 0.25, 0.963], ["S", "2e", 0.3951, 0.25, 0.5586], ["S", "2e", 0.4774, 0.25, 0.1114], ["S", "2e", 0.7349, 0.25, 0.7723], ["S", "2e", 0.8038, 0.25, 0.2515], ["S", "2e", 0.9181, 0.25, 0.5937]], "relaxed_in": "r²SCAN", "starting_structure": "a calculated one from the Materials Project"}, "ground_state": {"method": "r²SCAN", "program": "our DFT code", "energy_above_hull_meV_per_atom": 0, "magnetic_order_without_4f_moments": "none"}, "run_times": {"this_property": ["Our DFT code, r²SCAN relaxation in a fixed cell for the elastic constants, 9 runs (20 atoms, 48 k-points): from 15 s (3 steps) to 37 s (5 steps) on 16 vCPUs (AMD EPYC), summing to 3.8 min."]}}